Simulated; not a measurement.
{"material": "amorphous Hf₀.₈Mg₀.₂O₁.₈ on Si", "family": "amorphous insulators on silicon, germanium and other cubic channels", "design": {"channel": "Si", "host": "Hf", "guest": "Mg", "share": 0.2, "nitrogen": 0}, "what": "one cell of amorphous Hf₀.₈Mg₀.₂O₁.₈", "formula": "Hf28Mg7O63", "method": "Quenched from the melt with the learned potential PET-MAD, which also gave the vibrations, and relaxed with its cell in r²SCAN (our DFT code). The gap with vibrations is from one snapshot, so its difference from the gap at rest is noisy. A gap is at Γ. It passes over one filled level for every 20 anions, and up to as many empty ones that are spread over fewer than ten atoms. The optical permittivity is from r²SCAN in VASP.", "check_against_measurements": {"summary": "This method failed its check, against internal photoemission from one group on 12 channels and photoemission from seven groups on silicon. Between channels, a change in the insulator's conduction edge over the channel's valence edge was 0.68 eV off (root mean square), where 0.5 was allowed and predicting no change gives 0.70. A change of insulator was 0.69 eV off for electrons, against 0.64, and 0.87 for holes, against 0.92. Without silica, both were about twice as far off as predicting no change. Against internal photoemission, the conduction edges of insulators other than silica lay 0.5 eV too low on silicon, on average, and 0.5 eV too high on germanium. Barriers for holes were 0.7 eV too high on average, and Al₂O₃'s and HfO₂'s on silicon 0.9 to 2.3 eV too high. Nine of the alloy channels weren't compared, SiGe among them. The channel's gap, which the barrier for electrons subtracts, is unchecked, as are the density, the permittivity and the bonds.", "properties": {}}, "caveats": ["By our own rule, a cell is partly crystallised if its cations' strongest Bragg peak is over half a perfect crystal's. Glassy ones have 0.15 to 0.4 of it, and some lie between.", "The hybrid's gaps of these glasses can miss those of real films by about 2 eV either way. Silica's is 9.9 eV against a measured 8.9 (Afanas'ev and Stesmans, 2000)."], "quench_ps": 13.8, "partly_crystallised": true, "density_g_cm3": 8.116, "optical_permittivity_zz": 3.843, "gap_ev": {"r2scan": 4.662, "hse06": 5.754, "dielectric_dependent_pbe0": 6.606, "dielectric_dependent_pbe0_with_vibrations": 6.372}, "cations": {"Hf": {"anions_around": 6.214, "median_bond_angstrom": 2.098}, "Mg": {"anions_around": 4.857, "median_bond_angstrom": 2.056}}, "largest_force_left_ev_angstrom": 0.055, "structure_from_learned_potential": {"lattice_angstrom": [[10.836, 0.0, 0.0], [0.0, 10.836, 0.0], [0.0, 0.0, 10.836]], "sites_fractional": [["O", 0.5583, 0.9305, 0.0077], ["Hf", 0.0484, 0.4892, 0.3937], ["Hf", 0.182, 0.4333, 0.1183], ["O", 0.9139, 0.8925, 0.2337], ["Hf", 0.2405, 0.5424, 0.6616], ["Hf", 0.8796, 0.8051, 0.8521], ["O", 0.6606, 0.1507, 0.8927], ["O", 0.6848, 0.2619, 0.4231], ["Mg", 0.8372, 0.4453, 0.2389], ["O", 0.2077, 0.5036, 0.2999], ["O", 0.223, 0.2505, 0.1724], ["O", 0.4143, 0.9913, 0.8363], ["O", 0.8818, 0.7432, 0.5744], ["O", 0.1063, 0.0382, 0.2153], ["Mg", 0.8774, 0.9749, 0.4151], ["Hf", 0.1987, 0.157, 0.002], ["O", 0.3603, 0.2217, 0.9278], ["O", 0.2295, 0.6061, 0.073], ["O", 0.8589, 0.4522, 0.4367], ["Hf", 0.5514, 0.8039, 0.8654], ["O", 0.1852, 0.8336, 0.1798], ["Hf", 0.5386, 0.2414, 0.5482], ["O", 0.7229, 0.7504, 0.9559], ["O", 0.1264, 0.3567, 0.9569], ["O", 0.4471, 0.2543, 0.3804], ["O", 0.2135, 0.1323, 0.3863], ["O", 0.8809, 0.1547, 0.3366], ["O", 0.578, 0.0634, 0.6194], ["O", 0.3941, 0.7459, 0.9458], ["Hf", 0.0109, 0.9457, 0.0821], ["O", 0.9198, 0.3826, 0.6617], ["Hf", 0.6942, 0.1609, 0.2651], ["O", 0.3441, 0.0469, 0.0945], ["Hf", 0.7345, 0.5461, 0.9371], ["O", 0.7267, 0.32, 0.1687], ["O", 0.7943, 0.5611, 0.1086], ["O", 0.187, 0.7521, 0.4123], ["Hf", 0.0809, 0.7875, 0.5859], ["Hf", 0.2617, 0.6806, 0.2502], ["O", 0.9661, 0.7624, 0.0258], ["O", 0.7084, 0.2611, 0.6492], ["Hf", 0.1806, 0.9334, 0.3539], ["Hf", 0.8484, 0.2672, 0.516], ["O", 0.3729, 0.4341, 0.1048], ["Hf", 0.8639, 0.7198, 0.1796], ["Mg", 0.3006, 0.8743, 0.0348], ["O", 0.757, 0.0812, 0.1179], ["Hf", 0.5382, 0.3918, 0.1772], ["O", 0.8541, 0.6136, 0.7964], ["O", 0.1578, 0.9712, 0.9596], ["Hf", 0.5212, 0.5504, 0.491], ["Mg", 0.1339, 0.9906, 0.7775], ["O", 0.2303, 0.9354, 0.6289], ["O", 0.1445, 0.1685, 0.8114], ["O", 0.542, 0.739, 0.4605], ["O", 0.9988, 0.1579, 0.0581], ["Hf", 0.3825, 0.1213, 0.2743], ["Hf", 0.4053, 0.9832, 0.6587], ["O", 0.7358, 0.8902, 0.7465], ["Mg", 0.3096, 0.2912, 0.7734], ["O", 0.4294, 0.7342, 0.2247], ["O", 0.5187, 0.2075, 0.1451], ["Mg", 0.2078, 0.2321, 0.5382], ["O", 0.3637, 0.1785, 0.6292], ["Hf", 0.5522, 0.8464, 0.3125], ["O", 0.8693, 0.9633, 0.9556], ["Hf", 0.8629, 0.5594, 0.613], ["Hf", 0.4125, 0.5601, 0.9561], ["O", 0.5029, 0.4062, 0.6043], ["Hf", 0.7435, 0.0923, 0.7196], ["Hf", 0.0602, 0.2056, 0.2789], ["Hf", 0.6846, 0.7968, 0.5798], ["O", 0.5634, 0.495, 0.3239], ["O", 0.3413, 0.5695, 0.517], ["O", 0.5681, 0.6159, 0.8494], ["O", 0.0401, 0.9343, 0.471], ["Hf", 0.0177, 0.3124, 0.8056], ["O", 0.0547, 0.3009, 0.4484], ["O", 0.0089, 0.871, 0.7416], ["Hf", 0.4958, 0.1032, 0.9776], ["O", 0.8953, 0.1704, 0.817], ["O", 0.5151, 0.8256, 0.6808], ["O", 0.5609, 0.0341, 0.2874], ["O", 0.8611, 0.0899, 0.5754], ["Hf", 0.8229, 0.2023, 0.9894], ["O", 0.1895, 0.7021, 0.7132], ["O", 0.1691, 0.3633, 0.6749], ["O", 0.3358, 0.4807, 0.8137], ["O", 0.9592, 0.616, 0.2926], ["O", 0.6844, 0.6019, 0.5859], ["O", 0.0132, 0.3825, 0.2181], ["O", 0.7126, 0.9015, 0.4369], ["Mg", 0.7216, 0.914, 0.0671], ["O", 0.3679, 0.951, 0.3623], ["O", 0.0588, 0.5777, 0.5586], ["O", 0.8477, 0.3807, 0.9269], ["O", 0.6921, 0.7929, 0.205], ["O", 0.5789, 0.4682, 0.0156]]}, "structure_after_r2scan": {"lattice_angstrom": [[10.558, 0.176, 0.005], [0.176, 11.121, -0.149], [0.005, -0.149, 10.766]], "sites_fractional": [["O", 0.5551, 0.9225, 0.0209], ["Hf", 0.0488, 0.4854, 0.3871], ["Hf", 0.1814, 0.4327, 0.1153], ["O", 0.8826, 0.9052, 0.2137], ["Hf", 0.243, 0.5376, 0.6627], ["Hf", 0.8847, 0.8047, 0.8507], ["O", 0.6575, 0.1518, 0.8756], ["O", 0.668, 0.2669, 0.4184], ["Mg", 0.8301, 0.4475, 0.2333], ["O", 0.2112, 0.5067, 0.2963], ["O", 0.2206, 0.2498, 0.1743], ["O", 0.4303, 0.9909, 0.8427], ["O", 0.8846, 0.7357, 0.5819], ["O", 0.0842, 0.0313, 0.2314], ["Mg", 0.8703, 0.9781, 0.4071], ["Hf", 0.2056, 0.1565, 0.0004], ["O", 0.3719, 0.2148, 0.936], ["O", 0.2236, 0.6023, 0.0713], ["O", 0.8543, 0.452, 0.4303], ["Hf", 0.5479, 0.8059, 0.8681], ["O", 0.1794, 0.8367, 0.1827], ["Hf", 0.5328, 0.2431, 0.5594], ["O", 0.7265, 0.751, 0.9536], ["O", 0.1283, 0.3519, 0.9547], ["O", 0.4095, 0.2491, 0.4123], ["O", 0.2072, 0.123, 0.3887], ["O", 0.8744, 0.1598, 0.3301], ["O", 0.5826, 0.0609, 0.6116], ["O", 0.3882, 0.7497, 0.9456], ["Hf", 0.0148, 0.9446, 0.0803], ["O", 0.915, 0.3805, 0.6574], ["Hf", 0.6926, 0.1651, 0.2601], ["O", 0.3467, 0.0494, 0.1038], ["Hf", 0.7385, 0.5523, 0.9316], ["O", 0.7303, 0.3184, 0.1564], ["O", 0.8083, 0.5644, 0.102], ["O", 0.1972, 0.7553, 0.4162], ["Hf", 0.0824, 0.7814, 0.5848], ["Hf", 0.2553, 0.6819, 0.2485], ["O", 0.9744, 0.7653, 0.0242], ["O", 0.7089, 0.2562, 0.6484], ["Hf", 0.1794, 0.9346, 0.363], ["Hf", 0.8412, 0.2704, 0.5119], ["O", 0.3725, 0.4314, 0.0934], ["Hf", 0.8684, 0.7202, 0.1769], ["Mg", 0.3108, 0.8803, 0.0479], ["O", 0.7137, 0.092, 0.0904], ["Hf", 0.54, 0.3955, 0.168], ["O", 0.8677, 0.6106, 0.7986], ["O", 0.1644, 0.9756, 0.9606], ["Hf", 0.525, 0.5474, 0.4921], ["Mg", 0.1312, 0.9951, 0.7746], ["O", 0.2351, 0.9373, 0.6262], ["O", 0.15, 0.1678, 0.8131], ["O", 0.5456, 0.7299, 0.4556], ["O", 0.9933, 0.1568, 0.064], ["Hf", 0.3834, 0.1192, 0.2844], ["Hf", 0.4112, 0.9883, 0.6638], ["O", 0.7393, 0.8909, 0.744], ["Mg", 0.3093, 0.2934, 0.7879], ["O", 0.4237, 0.7366, 0.2206], ["O", 0.5101, 0.2172, 0.1675], ["Mg", 0.2314, 0.243, 0.5262], ["O", 0.3676, 0.179, 0.647], ["Hf", 0.5502, 0.8441, 0.317], ["O", 0.8692, 0.9622, 0.955], ["Hf", 0.8684, 0.556, 0.6146], ["Hf", 0.4104, 0.5681, 0.9581], ["O", 0.5031, 0.4104, 0.6076], ["Hf", 0.7493, 0.0857, 0.7109], ["Hf", 0.0592, 0.2059, 0.2747], ["Hf", 0.686, 0.7905, 0.5802], ["O", 0.5616, 0.4899, 0.3205], ["O", 0.3425, 0.5713, 0.518], ["O", 0.5684, 0.6206, 0.8476], ["O", 0.0288, 0.9192, 0.4686], ["Hf", 0.0168, 0.3104, 0.8018], ["O", 0.0609, 0.3049, 0.4419], ["O", 0.0112, 0.8743, 0.7401], ["Hf", 0.5142, 0.0977, 0.9907], ["O", 0.901, 0.1663, 0.812], ["O", 0.5154, 0.8266, 0.6801], ["O", 0.5708, 0.0346, 0.2921], ["O", 0.866, 0.0963, 0.5627], ["Hf", 0.8194, 0.2048, 0.9818], ["O", 0.189, 0.6962, 0.7146], ["O", 0.1719, 0.3632, 0.6772], ["O", 0.3368, 0.481, 0.8194], ["O", 0.9651, 0.6271, 0.2979], ["O", 0.6854, 0.5995, 0.5924], ["O", 0.0102, 0.386, 0.2157], ["O", 0.7129, 0.8922, 0.4402], ["Mg", 0.727, 0.9138, 0.0807], ["O", 0.3747, 0.9502, 0.3653], ["O", 0.0633, 0.5707, 0.5558], ["O", 0.8486, 0.3767, 0.919], ["O", 0.6868, 0.7794, 0.2055], ["O", 0.5834, 0.4807, 0.0159]]}, "run_times": ["r²SCAN and HSE06 on the channel's crystal in our DFT code (8 atoms): 26 s on 16 vCPUs (Intel Xeon).", "melt, quench and vibrations of the glass with PET-MAD, 6 runs (98 atoms): 1,162 to 2,651 s each on 4 vCPUs (AMD EPYC, Intel Xeon).", "r²SCAN relaxation of the glass in our DFT code, 6 runs (98 atoms): 187 to 298 s each on 16 vCPUs (AMD EPYC).", "levels of the glass in our DFT code, once with HSE06 and twice with dielectric-dependent PBE0, 6 runs (98 atoms): 358 to 426 s each on 16 vCPUs (AMD EPYC).", "melt and quench of the insulator on the channel with PET-MAD, 10 runs (216 atoms): 717 to 1,215 s each on 16 vCPUs (AMD EPYC, Intel Xeon).", "r²SCAN relaxation of the stack in our DFT code, 10 runs (216 atoms): 126 to 201 s each on 16 vCPUs (AMD EPYC, Intel Xeon)."]}